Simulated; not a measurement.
{"formula": "YSc2Se", "space_group": "Cmcm", "property": "magnetic ordering temperature, exchange couplings and magnons", "method": {"name": "r²SCAN linear response, with a classical Monte Carlo", "program": "The DFT code and UppASD 6.0.2"}, "notes": ["The spins are turned slightly, with all the electrons free to relax, and the energy is mapped on E = −Σ J e·e over pairs of unit vectors, so a positive J favours parallel spins.", "The model leaves out anisotropy, which can hold a collinear order against a small gain.", "The Curie–Weiss temperature is much rougher than an ordering temperature, and can have the wrong sign where couplings compete.", "A coupling's neighbours are the number of such pairs that an atom of its first site has, on average."], "caution": "Some of these results are doubtful; see the notes after them.", "values": {"curie_temperature_K": null, "mean_field_temperature_K": null, "curie_weiss_temperature_K": 64, "model_keeps_the_order": false, "magnon_bandwidth_meV": null, "mean_spins_with_what_they_induce_μB": {"Y": 0.26, "Sc": 0.29}, "chief_couplings": [{"pair": "Sc–Sc", "distance_Å": 3.16, "neighbours": 2, "J_meV": 3.0}, {"pair": "Sc–Sc", "distance_Å": 3.26, "neighbours": 1, "J_meV": 1.51}, {"pair": "Sc–Sc", "distance_Å": 3.61, "neighbours": 1, "J_meV": 0.56}, {"pair": "Y–Sc", "distance_Å": 3.34, "neighbours": 4, "J_meV": 3.46}, {"pair": "Y–Sc", "distance_Å": 3.44, "neighbours": 4, "J_meV": -0.06}, {"pair": "Y–Sc", "distance_Å": 3.79, "neighbours": 2, "J_meV": -0.8}, {"pair": "Y–Y", "distance_Å": 3.78, "neighbours": 2, "J_meV": 1.8}, {"pair": "Y–Y", "distance_Å": 4.59, "neighbours": 2, "J_meV": -1.82}, {"pair": "Y–Y", "distance_Å": 7.57, "neighbours": 2, "J_meV": -1.43}]}, "structure": {"cell": {"a": 3.783, "b": 11.133, "c": 8.796}, "sites": [["Y", "4c", 0, 0.0587, 0.25], ["Sc", "8f", 0, 0.3579, 0.045], ["Se", "4c", 0, 0.7669, 0.25]], "relaxed_in": "r²SCAN", "starting_structure": "a calculated one from the Alexandria database"}, "ground_state": {"method": "r²SCAN", "program": "dft", "energy_above_hull_meV_per_atom": 102, "magnetic_order": "ferromagnetic", "kind_of_order_is_decided_in_this_method": false}, "notes_on_the_results": {"notes": ["No d or f shell in it has a moment of over 0.25 μB, so the model takes the atoms with the largest moments for its spins. Such moments needn't act as rigid spins, so its temperatures may be far off.", "In this calculation it is a metal.", "All of one atom's couplings add up to: Y +13.6, Sc +17.7 meV. The model fades them out between 12 and 24 Å, and each sum is of the faded ones, though the chief couplings are given whole.", "Cooled in UppASD, the model ends in a spiral with a period of about 22 Å, 0.32 meV per spin below this order. That gain is 3.7% of the cooled state's energy. In that state the Y–Sc pairs at 3.34 Å that are parallel in this order have a mean cosine of +0.88, and the Y–Y pairs at 4.59 Å that are parallel in this order have a mean cosine of +0.03.", "In a classical Monte Carlo (UppASD) the cooled state orders at 36 K, against 66 K in mean field. Since that state isn't the collinear order that was calculated, neither of its temperatures is given as a value. Couplings from small turns may not hold so far from the calculated order, so they suggest only that turning some spins would lower it. Moments this small change their size as they turn, which the model leaves out, so the temperatures may be wrong by a factor of two or more.", "The response is on a k-mesh of 648 points, with a smearing of 0.1 eV.", "A metal's distant couplings converge slowly. In our test on 142 metals of up to 16 atoms, by the force theorem, a k-mesh 1.5 times as fine, with the couplings faded out by 36 Å, changed the mean-field temperature by a median 1%. It changed those stiffnesses and magnon speeds that we would give as values by a median 3%, and one in ten by over 14%, and it reversed the order's stability against small turns in 9 of the metals.", "The remaining notes are on the crystal's structure and ground state.", "The magnetic order is undecided, since a rougher run with opposed spins, which are slight within the atomic spheres, ended near or below parallel spins and wasn't followed up. DFT often gives a metal weak moments that the real one lacks, so this one's may not be real."]}, "run_times": {"this_property": ["r²SCAN single point (8 atoms, 96 k-points, spin-polarised, light settings): 13 s on 4 vCPUs (Intel Xeon).", "r²SCAN single point with exchange couplings (8 atoms, 648 k-points, spin-polarised): 53 min on 16 vCPUs (Intel Xeon).", "UppASD, classical Heisenberg Monte Carlo temperature scan with the model's ground state (6 spins and 5,610 couplings per cell, supercells of some thousands of spins): 9.3 min on 4 vCPUs (AMD EPYC).", "Together these used 15 vCPU-hours."]}}